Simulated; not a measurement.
{"title": "Diffusion of Ag through ε-TaN, by Ta vacancies", "series": ["Ag in conducting nitrides, on a metal's site", "Guests in ε-TaN, on the Ta site"], "method": "Plane-wave PAW DFT in our DFT code, in a neutral periodic cell of the ideal crystal, of fixed size, at 0 K, with no zero-point energy or spin–orbit coupling. The learned potentials PET-MAD-S 1.6 and PET-OMat-S 1.0 proposed starting structures, and give none of the values. r²SCAN relaxed them with quicker settings: a 2×2×2 k-mesh, a smearing of 0.2 eV, coarser grids, larger cores for a host's late metals, and plane waves that fade out around 390 eV. r²SCAN's energies are single points at those structures, on a 5×4×4 mesh (interpolated from a coarser one) with that cutoff at 510 eV and a search for lower electronic and magnetic states, and are extrapolated from a smearing of 0.1 eV to none. PBEsol, RPBE and optB86b-vdW gave single points on the coarse mesh, with spin only where r²SCAN has moments and with those structures stretched to each one's own lattice, and take r²SCAN's correction for the mesh. HSE06 did likewise at r²SCAN's lattice, for r²SCAN's lowest form and highest saddle alone, though a hybrid on so coarse a mesh is unreliable in a conductor. Tantalum has 13 valence electrons.", "search": "As the barrier was high, each potential led a search of its own. In the one that is kept, the potential found 30 forms and tried 189 paths between them. Over both, r²SCAN made 56 relaxations, screened the saddles that could matter by single points, and made 45 climbing-image elastic bands, from bent starts. No saddle's vibrations were calculated. The search allows one vacancy, within 6.1 Å of the guest, and at most one host atom on a wrong site, so it leaves out clusters of vacancies. This is diffusion through the perfect lattice, while in a real film grain boundaries are often much faster.", "definitions": "The migration barrier is the highest saddle of the lowest path found on which the guest can travel without end, over the defect's lowest form. The pair has to travel as a whole, so the vacancy must also get round the guest, or leave it and come back. A binding energy is positive where the two attract. The activation energies are the highest saddle over the lone guest on its site, with and without the cost of making the vacancy, and hold at low temperature while few guests are paired. But where a vacancy costs less than the binding energy, most guests on these sites are paired in equilibrium, so the one with equilibrium vacancies counts from the pair, and equals the migration barrier. Clusters aren't allowed for. A guest that prefers another sort of site has to pay that difference too. A removed host atom goes to a reservoir at either of two limits. Each is where the host meets that pure element (body-centred cubic Ta; N₂ gas) or, if that comes first, where the other element's vacancies cost nothing. Each method has its own limits, which are named as in r²SCAN. These are outer bounds, which ignore antisites, the host's other compounds and any that the guest would form. A relaxation volume is by how much the defect would swell the crystal at a fixed shape (which the bulk modulus also assumes), and directions are on the conventional cell's three axes.", "known_errors": "Against measurements, the main method's activation energies with equilibrium vacancies, taken at a pure element's chemical potential or midway between the two and not at these records' narrower limits, were 51% off on average (2.25 eV, and at worst 101% too high, for Mo in MoSi₂) for 10 cases in TiC, ZrC, NbC, NiAl, MoSi₂, TiSi₂, CoSi₂ and TiN, and 9 were too high. That misses our mark for the values. The other functionals erred alike. The cell's size and the search's limits explain a part. The rest, which wasn't tested, is probably that real samples are off stoichiometry, and diffuse by clusters of defects or along boundaries. So diffusion in a real film may be many decades faster. The barrier wasn't checked apart from the other terms. In tests, a final mesh 1.6 times as dense moved 9 barriers by 0.01 eV on average (0.4% of their size, and 0.03 eV at most), and 21 vacancies' formation energies by 0.03 eV on average (1.4% of their size, and 0.13 eV at most). Cells of twice the size moved 14 barriers by 0.09 eV on average (3.0% of their size, and 0.39 eV at most), and 12 vacancies' formation energies by 0.07 eV on average (2.3% of their size, and 0.29 eV at most). VASP in our DFT code's place moved 7 barriers by 0.01 eV on average (0.3% of their size, and 0.02 eV at most), and 4 vacancies' formation energies by 0.01 eV on average (0.3% of their size, and 0.02 eV at most). The search can miss a lower path or form. Of 53 routes that a test searched again, twice as hard and with other potentials, 4 ended with a saddle or a resting form over 0.1 eV lower, and 2 with one that much higher, by up to 23% of the barrier. Binding energies are less sure in proportion. The denser mesh moved 7 of them by 0.03 eV on average (9% of their size, and 0.06 eV at most), and the larger cells moved 10 by 0.04 eV (10%, and 0.14 eV at most).", "host": {"name": "ε-TaN", "structure": "the hexagonal ε phase", "space_group": "P-62m (189)", "r²SCAN lattice constants, Å": [5.201, 5.201, 2.909], "r²SCAN bulk modulus, GPa": 324, "supercell": "270 sites, at least 14.55 Å from their images", "formation energy, eV per atom": {"r²SCAN": -1.35, "PBEsol": -1.34, "RPBE": -0.98, "optB86b-vdW": -1.34}, "r²SCAN mean Bader charges, e": {"Ta": 1.72, "N": -1.72}, "r²SCAN chemical potentials, in eV from the pure elements'": {"Ta-rich": {"Ta": 0.0, "N": -2.7}, "N-rich": {"Ta": -2.7, "N": 0.0}}}, "values": {"migration barrier, eV": {"r²SCAN": 4.34, "PBEsol": 4.43, "RPBE": 3.98, "optB86b-vdW": 4.26, "HSE06": 4.6}, "vacancy's formation energy, eV": {"against pure Ta": {"r²SCAN": 2.78, "PBEsol": 2.95, "RPBE": 2.15, "optB86b-vdW": 2.82}, "Ta-rich": {"r²SCAN": 2.78, "PBEsol": 2.95, "RPBE": 2.15, "optB86b-vdW": 2.82}, "N-rich": {"r²SCAN": 0.08, "PBEsol": 0.26, "RPBE": 0.19, "optB86b-vdW": 0.14}}, "activation energy with equilibrium vacancies, eV": {"Ta-rich": {"r²SCAN": 6.88, "PBEsol": 7.13, "RPBE": 6.07, "optB86b-vdW": 6.87}, "N-rich": {"r²SCAN": 4.34, "PBEsol": 4.44, "RPBE": 4.1, "optB86b-vdW": 4.26}}, "binding energy of the lowest pair, eV": {"r²SCAN": 0.24, "PBEsol": 0.25, "RPBE": 0.07, "optB86b-vdW": 0.2}, "activation energy at a fixed concentration of vacancies, eV": {"r²SCAN": 4.1, "PBEsol": 4.18, "RPBE": 3.92, "optB86b-vdW": 4.06}, "the path's highest hop that moves the guest": {"in which": "an atom of Ta moves 3.38 Å and the guest moves 1.68 Å", "its top over the lowest pair, eV": {"r²SCAN": 4.34, "PBEsol": 4.19, "RPBE": 3.98, "optB86b-vdW": 4.12, "HSE06": 4.6}}, "directions": "That barrier is for travel along [0 0 1] or any equivalent. A vacancy that goes further than 6.1 Å from the guest wasn't tried, and might open more directions at that barrier.", "migration barrier within the (0 0 1) plane or any equivalent (an upper bound), eV": {"r²SCAN": 5.01, "PBEsol": 5.34, "RPBE": 4.61, "optB86b-vdW": 5.05}, "migration barrier in all three dimensions (an upper bound), eV": {"r²SCAN": 5.48, "PBEsol": 5.83, "RPBE": 5.01, "optB86b-vdW": 5.54}, "agreement": "r²SCAN, PBEsol, RPBE and optB86b-vdW put the migration barrier from 3.98 to 4.43 eV, a spread of 10% of r²SCAN's value."}, "rates": {"about": "Each is log₁₀ of a rate in s⁻¹, as ν exp(−E/kT) with that functional's energy. ν is 2.9 THz, the frequency in a sine-shaped well of the limiting hop's r²SCAN height, length and mass. That leaves out the entropy and the number of equivalent hops, which can add two or more decades, and an error of 0.1 eV is 0.75 decades at 400 °C.", "one pair's passages over the highest saddle": {"100 °C": {"r²SCAN": -46.2, "PBEsol": -47.4, "RPBE": -41.3, "optB86b-vdW": -45.0}, "400 °C": {"r²SCAN": -20.0, "PBEsol": -20.7, "RPBE": -17.3, "optB86b-vdW": -19.4}, "800 °C": {"r²SCAN": -7.9, "PBEsol": -8.4, "RPBE": -6.2, "optB86b-vdW": -7.5}}}, "the lowest form, in r²SCAN": {"form": "The guest lies off the sites, 1.11 Å from the nearest. Empty sites: Ta (1.1 Å from the guest), Ta (1.8 Å from the guest).", "guest's nearest atoms' distances, Å": {"N": [2.35, 2.35, 2.35, 2.75, 2.75, 2.75], "Ta": [3.04, 3.04, 3.04, 3.04, 3.04, 3.04]}, "guest's Bader charge, e": 0.4, "guest's Bader volume, Å³": 16.6, "guest's moment, μB": 0.0, "relaxation volume, Å³": -3.3, "atoms around the guest (x y z from it, Å)": "N 2.09 0.00 1.08; N -1.05 -1.81 1.08; N -1.05 1.81 1.08; N 2.09 0.00 -1.78; N -1.05 -1.81 -1.78; N -1.05 1.81 -1.78; Ta 2.63 -1.48 -0.35; Ta 2.63 1.48 -0.35; Ta -2.60 -1.54 -0.35; Ta -2.60 1.54 -0.35; Ta -0.04 -3.02 -0.35; Ta -0.04 3.02 -0.35; N 1.57 -2.72 1.10; N 1.57 2.72 1.10; N -3.14 0.00 1.10"}, "the highest saddle, in r²SCAN": {"on a hop in which": "an atom of Ta moves 3.38 Å and the guest moves 1.68 Å", "guest's nearest atoms' distances, Å": {"N": [2.15, 2.18, 2.3], "Ta": [2.64, 2.67]}, "guest's Bader charge, e": 0.01, "guest's Bader volume, Å³": 15.8, "guest's moment, μB": 0.0, "relaxation volume, Å³": 0.4, "atoms around the guest (x y z from it, Å)": "N -1.20 1.73 -0.46; N 2.12 -0.25 -0.47; N -1.04 -1.95 -0.65; Ta -0.07 -0.19 2.64; Ta 0.17 -1.31 -2.33; N 1.50 2.51 -0.43; Ta -0.08 2.82 1.03; Ta 2.54 1.29 1.03; N -1.09 1.57 2.50; Ta -2.69 1.32 1.02; N 1.97 -0.20 2.50; N -3.21 -0.19 -0.45; Ta -2.63 -1.68 0.97; Ta 2.59 -1.71 1.04; N -1.06 -1.95 2.45; Ta -0.04 -3.20 0.88; N 1.60 -2.89 -0.39; Ta -0.11 2.81 -1.89; Ta 2.55 1.26 -1.87"}, "path": {"about": "Energies here are r²SCAN's with the quicker settings, over form A, which is the lowest with the final ones. These hops can be repeated without end, and each round advances the guest by 2.91 Å along [0 0 1] on average.", "forms": {"A": {"energy, eV": 0.0, "form": "The guest lies off the sites, 1.11 Å from the nearest. Empty sites: Ta (1.1 Å from the guest), Ta (1.8 Å from the guest)."}, "B": {"energy, eV": 0.42, "form": "The guest is on a site of Ta, 0.22 Å from its centre. Empty site: Ta (3.1 Å from the guest)."}}, "hops": [{"from": "A", "to": "B", "in which": "an atom of Ta moves 3.38 Å and the guest moves 1.68 Å", "top, eV": 4.24}, {"from": "B", "to": "B", "in which": "an atom of Ta moves 2.67 Å", "top, eV": 4.27}, {"from": "B", "to": "A", "in which": "an atom of Ta moves 3.38 Å and the guest moves 1.68 Å", "top, eV": 4.24}, {"from": "A", "to": "A", "in which": "the guest moves 0.69 Å", "top, eV": 0.01}]}, "run_times": ["r²SCAN relaxation of the perfect supercell, in our DFT code (270 atoms): 568 s on 16 vCPUs (AMD EPYC).", "r²SCAN single points at the full cutoff, on the fine mesh with a search for lower electronic states, and on the coarse mesh, in our DFT code, 3 runs (269 to 270 atoms): 63 to 91 s each on one H200.", "single points in PBEsol, RPBE, optB86b-vdW, in our DFT code, 3 runs (269 to 270 atoms): 1,193 to 1,904 s each on 8 vCPUs (AMD EPYC, Intel Xeon).", "relaxations of a reference crystal or molecule in each functional, in our DFT code, 8 runs (1 to 6 atoms): 5 to 84 s each on 8 vCPUs (AMD EPYC, Intel Xeon).", "a search for forms and paths with the learned potential PET-OMat-S 1.0, which only proposes structures (269 atoms): 4,182 s on 8 vCPUs (AMD EPYC).", "a stretch of the search for the lowest path, which is many r²SCAN relaxations and elastic bands, in our DFT code, 10 runs (269 atoms): 2,738 to 21,472 s each on 16 vCPUs (AMD EPYC, Intel Xeon).", "a stretch of the search for the lowest path, which is many r²SCAN relaxations and elastic bands, in our DFT code, 3 runs (269 atoms): 52 to 2,726 s each on one H100.", "a search for forms and paths with the learned potential PET-MAD-S 1.6, which only proposes structures (269 atoms): 8,852 s on 16 vCPUs (AMD EPYC).", "r²SCAN single points at the full cutoff, on the fine mesh with a search for lower electronic states, and on the coarse mesh, in our DFT code, 6 runs (269 atoms): 75 to 110 s each on one H100.", "single points in PBEsol, RPBE, optB86b-vdW, in our DFT code (269 atoms): 152 s on one H100.", "single points in HSE06, in our DFT code (269 atoms): 250 s on one H100.", "a search for single sites' forms with the learned potential PET-OMat-S 1.0, which only proposes structures, 2 runs (269 to 270 atoms): 537 to 2,452 s each on 4 vCPUs (AMD EPYC, Intel Xeon).", "r²SCAN relaxations of one site, in our DFT code, 2 runs (269 to 270 atoms): 1,222 to 1,953 s each on 8 vCPUs (AMD EPYC)."]}